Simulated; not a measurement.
{"formula": "KTl4Cl5", "space_group": "Immm", "property": "Bader charges", "method": {"name": "r²SCAN+rVV10, with Bader's analysis of the density", "program": "our DFT code", "known_error": "In our tests on over 100 crystals, our DFT code's and VASP's mean charges of an element differed by 0.01 e in the median, and by about 0.3 e at most, in perchlorates, where our DFT code's match a calculation with all the electrons."}, "notes": ["A Bader charge is not an oxidation state: in a salt it's usually smaller, and in an alloy it also counts how the atoms share the space.", "Our own script averages the atoms' charges, and gives any maximum of the density on a bond between two like atoms of a non-metal or metalloid to those atoms.", "The values leave out spin–orbit coupling.", "The remaining notes are on the crystal's structure and ground state.", "Without spin–orbit coupling, the gap in r²SCAN+rVV10 of a halide of Tl or Pb is typically about 10% too narrow.", "With spin–orbit coupling a gap in r²SCAN+rVV10 is usually too narrow, so it needn't be nearer the real one than the gap without."], "values": {"mean_charges_e": {"K": 0.85, "Tl": 0.72, "Cl": -0.75}, "mean_basin_volumes_Å3": {"K": 21.2, "Tl": 32.2, "Cl": 33.6}}, "structure": {"cell": {"a": 4.456, "b": 6.331, "c": 22.552}, "sites": [["K", "2a", 0, 0, 0], ["Tl", "4i", 0, 0, 0.1979], ["Tl", "4i", 0, 0, 0.3996], ["Cl", "2d", 0.5, 0, 0.5], ["Cl", "4j", 0.5, 0, 0.0951], ["Cl", "4j", 0.5, 0, 0.2977]], "relaxed_in": "r²SCAN+rVV10", "starting_structure": "a calculated one from the Alexandria database"}, "ground_state": {"method": "r²SCAN+rVV10", "program": "our DFT code", "energy_above_hull_meV_per_atom": 31, "magnetic_order": "none"}, "run_times": {"this_property": ["Our DFT code, r²SCAN+rVV10 single point with Bader charges (10 atoms, 120 k-points): 39 s on 4 vCPUs (Intel Xeon)."]}}